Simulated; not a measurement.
{"material": "amorphous SiO₂/largely crystalline HfO₂ with an oxide layer of 75% Al and 25% Ca", "family": "dipole layers between amorphous silica and largely crystalline hafnia", "design": {"dopant": "Ca", "codopant": "Al", "share": 75}, "added_cations_1e14_per_cm2": {"Al": 5.44, "Ca": 1.81}, "method": "Learned potentials made this structure. NEP89 quenched the two films, and PET-MAD relaxed them, and then, with every mass set to 25 u, melted the middle of the stack at 5000 K, held it at 3200 K for 4.5 ps, cooled it to 1400 K in 9 ps and then to 100 K, and relaxed it. r²SCAN at 500 eV (PAW, Γ point, dipole correction) then relaxed it for up to 12 steps, towards 0.12 eV/Å. Atoms tagged 0 stayed where the potentials put them, and those tagged 2 moved as one body. The undoped stacks' and crystalline oxides' values were calculated beforehand in the DFT code, with the same PAW files. A threshold shift is the vacuum step of a blank, which is the same stack with a layer of HfO₂, less this stack's.", "check_against_measurements": "This method missed its check: for six elements, differences between mean shifts were 0.32 V off, where 0.25 was allowed and predicting no change gives 0.44. That supports a large change's direction, and not its size. The other quantities are unchecked. Measured with Al alone, in other stacks: +40 mV for each 10¹⁴/cm² (Suarez-Segovia et al., IEEE Electron Device Letters), and +0.12 V for 0.56 nm of its oxide (Zheng et al., IEEE Transactions on Electron Devices, 2022). No measured shift was compared for Ca.", "limits": "There is no silicon channel, gate metal or fixed charge, and the layer was put at the interface by hand. The potentials have no explicit long-range electrostatics. PET-MAD's energies favour large dipoles more than r²SCAN's do, so it probably exaggerates differences between layers. The slab's free faces can set its gap. The melt's height is fixed by an assumed volume for each oxide, which the added thickness mostly repeats.", "note": "This is one small glass. Its step scatters from glass to glass by 0.6 to 1.2 V, depending on the layer, so only the mean of many is a prediction. A state's shares are as the DFT code divides it among the atoms, and another division would give other shares.", "zero_of_the_shifts": "The blank only adds HfO₂ to HfO₂, which should shift nothing, yet its vacuum step lies 0.26 ± 0.05 V from that of the stack with no layer, for an unknown cause. So the zero of these shifts is unsure by about that much, and those from the blank were mostly more negative than the measured ones. This layer's mean shift is negative from the blank and positive from the stack with no layer, so the calculation doesn't show which way it moves a threshold.", "threshold_shift_of_all_cells_V": {"mean": -0.211, "standard_error": 0.076, "cells": 126, "mean_from_the_stack_with_no_layer": 0.06}, "r2SCAN": {"vacuum_step_hafnia_less_silica_eV": -0.877, "slab_gap_eV": 4.095, "highest_filled_state_shares": {"O": 0.95, "Si": 0.0, "Hf": 0.01, "Al": 0.04, "Ca": 0.0}, "lowest_empty_state_shares": {"O": 0.4, "Si": 0.0, "Hf": 0.6, "Al": 0.0, "Ca": 0.0}, "threshold_shift_V": -0.716, "largest_force_left_eV_per_angstrom": 0.074, "dopants": {"Al": {"effective_coordination_number": 4.05, "oxygen_bond_angstrom": 1.78, "share_of_its_oxygens_on_Si": 0.47, "share_of_its_oxygens_on_Hf": 0.47}, "Ca": {"effective_coordination_number": 4.75, "oxygen_bond_angstrom": 2.363, "share_of_its_oxygens_on_Si": 0.27, "share_of_its_oxygens_on_Hf": 0.73}}, "Si_O_Si_bridges": 43, "oxygens_on_one_Si": 11, "O_O_bonds": 0}, "structure_from_the_learned_potentials": {"cell_angstrom": [10.5, 10.5, 28.0], "elements": "O O O Si O O Si O O Si Si Si O O Si Si O Si O Si O Si Si Si O O Si O Si O O O Si Si O O Si O O Si O O Si O O O O O O O O O O Si O Si Si O O Si O O O O O O O O Si O O O O O O O Hf Hf Hf Hf Hf Hf O Hf O Hf O O O O Hf O Hf O O O Hf O O Hf O O O O O O Hf Hf O O O O Hf Hf O O O O O O O O O O Hf O O O O O Hf Hf Hf Hf O Hf O Hf O O O O O Hf O Al O Al Al O Ca O O O O Al O Ca O Al Al O O", "tags": "1001000010000011101111011111001000101000010000101111001100011000011101012112222121111112122211222211221111112121212121112122212122112222121212211111111111111111111", "positions_angstrom": [[0.53, 9.786, 13.118], [1.394, 6.51, 7.317], [8.62, 4.161, 5.06], [0.489, 6.293, 10.797], [8.257, 10.079, 8.599], [5.277, 7.773, 5.532], [3.845, 8.242, 6.099], [9.301, 0.424, 6.498], [4.858, 8.42, 9.966], [4.896, 7.31, 8.81], [1.675, 0.043, 8.685], [8.517, 4.153, 8.188], [9.757, 8.275, 7.231], [2.667, 0.768, 7.648], [8.817, 9.998, 10.187], [7.371, 2.088, 10.907], [3.93, 4.471, 12.001], [6.628, 7.547, 6.385], [4.406, 5.911, 9.571], [3.463, 1.144, 10.89], [4.041, 2.173, 9.793], [7.968, 8.997, 14.87], [4.367, 3.67, 6.102], [4.221, 8.683, 11.459], [10.42, 9.627, 10.521], [9.915, 5.232, 11.349], [8.317, 4.993, 11.088], [0.522, 7.464, 11.943], [2.022, 5.938, 5.934], [6.277, 7.185, 7.952], [7.983, 8.941, 11.055], [3.202, 4.806, 5.968], [3.911, 0.792, 6.638], [8.727, 9.536, 7.149], [6.508, 2.386, 9.557], [3.847, 7.892, 7.703], [0.904, 9.08, 11.741], [3.892, 2.138, 5.68], [4.679, 3.568, 7.692], [0.535, 7.675, 8.038], [0.061, 2.708, 6.228], [7.925, 3.482, 11.553], [7.195, 4.681, 5.73], [7.486, 8.92, 6.318], [1.434, 8.998, 8.281], [0.747, 5.16, 5.218], [8.373, 5.696, 16.01], [3.81, 9.864, 5.857], [0.053, 6.984, 9.418], [8.588, 1.038, 10.672], [7.478, 10.275, 14.0], [3.047, 2.012, 12.181], [7.202, 4.192, 7.268], [10.064, 4.243, 5.879], [7.373, 6.139, 11.664], [3.621, 5.721, 10.992], [5.148, 2.332, 8.62], [7.341, 6.294, 5.669], [0.371, 0.977, 8.484], [3.237, 3.385, 13.041], [2.229, 0.392, 10.161], [2.702, 7.331, 5.345], [9.688, 4.899, 7.331], [8.979, 2.593, 8.304], [5.714, 4.137, 5.252], [2.546, 8.94, 11.65], [1.99, 5.659, 10.756], [8.177, 4.975, 9.487], [9.943, 1.676, 7.353], [3.934, 7.013, 11.927], [5.21, 1.019, 7.634], [4.518, 10.475, 11.373], [9.789, 1.169, 22.94], [10.003, 2.226, 19.058], [5.894, 2.217, 19.022], [1.04, 3.562, 20.924], [2.792, 4.979, 21.406], [1.04, 2.317, 22.512], [8.046, 7.561, 22.515], [1.152, 3.634, 18.701], [6.292, 4.98, 21.405], [7.89, 2.556, 19.016], [5.463, 3.641, 16.774], [10.102, 0.989, 17.481], [2.92, 7.84, 18.209], [2.26, 6.504, 16.838], [8.092, 7.362, 18.386], [8.051, 8.811, 20.933], [8.121, 3.859, 17.633], [1.041, 6.09, 21.125], [9.792, 10.225, 21.418], [1.043, 8.811, 20.932], [1.322, 8.906, 18.775], [9.988, 4.88, 19.327], [9.796, 8.858, 22.895], [2.791, 8.86, 22.888], [8.041, 2.314, 22.51], [2.789, 3.612, 22.88], [6.995, 8.358, 16.013], [9.437, 5.972, 17.756], [9.79, 3.61, 22.886], [4.54, 0.841, 21.122], [9.876, 9.896, 19.208], [1.744, 7.912, 15.298], [6.125, 9.852, 19.237], [2.811, 10.242, 19.34], [7.962, 9.259, 18.758], [0.822, 2.554, 14.818], [4.543, 6.094, 21.117], [2.053, 0.997, 14.826], [6.289, 3.611, 22.876], [6.038, 5.458, 15.13], [2.789, 10.228, 21.414], [4.35, 0.868, 18.597], [2.796, 6.417, 22.934], [0.359, 7.422, 17.803], [8.043, 0.838, 21.126], [2.725, 4.866, 19.327], [1.034, 10.108, 17.141], [8.116, 0.746, 17.868], [2.791, 1.171, 22.936], [0.895, 5.054, 17.159], [1.039, 0.839, 21.127], [4.538, 3.567, 20.922], [6.291, 10.228, 21.414], [6.085, 5.115, 19.365], [6.293, 6.417, 22.933], [7.808, 7.681, 13.814], [8.047, 3.562, 20.924], [8.044, 6.09, 21.122], [8.362, 1.723, 13.899], [4.597, 4.004, 18.658], [4.54, 2.317, 22.506], [4.544, 7.564, 22.512], [9.792, 6.415, 22.938], [9.793, 4.977, 21.41], [0.796, 2.567, 16.878], [1.043, 7.562, 22.516], [3.106, 5.627, 15.172], [6.294, 8.859, 22.886], [4.248, 0.792, 16.719], [4.542, 8.816, 20.93], [6.289, 1.171, 22.934], [0.835, 9.661, 15.098], [9.994, 2.579, 13.369], [7.127, 4.179, 16.163], [4.138, 5.648, 17.373], [5.82, 10.487, 12.868], [4.524, 4.771, 15.735], [9.457, 9.027, 15.449], [4.954, 7.261, 19.016], [4.05, 3.052, 14.456], [7.541, 2.976, 14.984], [3.101, 2.469, 18.631], [4.696, 0.241, 14.07], [3.868, 1.27, 15.096], [5.66, 8.7, 12.426], [2.157, 6.52, 13.507], [1.802, 3.915, 13.572], [7.217, 7.803, 12.114], [7.181, 6.726, 15.263], [9.805, 1.08, 15.388], [6.7, 1.452, 12.267]]}, "structure_after_r2SCAN": {"cell_angstrom": [10.5, 10.5, 28.0], "elements": "O O O Si O O Si O O Si Si Si O O Si Si O Si O Si O Si Si Si O O Si O Si O O O Si Si O O Si O O Si O O Si O O O O O O O O O O Si O Si Si O O Si O O O O O O O O Si O O O O O O O Hf Hf Hf Hf Hf Hf O Hf O Hf O O O O Hf O Hf O O O Hf O O Hf O O O O O O Hf Hf O O O O Hf Hf O O O O O O O O O O Hf O O O O O Hf Hf Hf Hf O Hf O Hf O O O O O Hf O Al O Al Al O Ca O O O O Al O Ca O Al Al O O", "tags": "1001000010000011101111011111001000101000010000101111001100011000011101012112222121111112122211222211221111112121212121112122212122112222121212211111111111111111111", "positions_angstrom": [[0.483, 9.92, 13.086], [1.394, 6.51, 7.317], [8.62, 4.161, 5.06], [0.458, 6.365, 10.828], [8.257, 10.079, 8.599], [5.277, 7.773, 5.532], [3.845, 8.242, 6.099], [9.301, 0.424, 6.498], [4.83, 8.451, 9.955], [4.896, 7.31, 8.81], [1.675, 0.043, 8.685], [8.517, 4.153, 8.188], [9.757, 8.275, 7.231], [2.667, 0.768, 7.648], [8.762, 10.047, 10.188], [7.261, 2.151, 10.905], [3.931, 4.473, 11.876], [6.628, 7.547, 6.385], [4.39, 5.944, 9.572], [3.391, 1.187, 10.865], [4.028, 2.161, 9.763], [7.801, 9.385, 14.768], [4.367, 3.67, 6.102], [4.194, 8.741, 11.451], [10.368, 9.706, 10.508], [9.895, 5.281, 11.346], [8.3, 5.045, 11.108], [0.435, 7.56, 11.954], [2.022, 5.938, 5.934], [6.277, 7.185, 7.952], [7.934, 8.961, 10.997], [3.202, 4.806, 5.968], [3.911, 0.792, 6.638], [8.727, 9.536, 7.149], [6.51, 2.473, 9.507], [3.847, 7.892, 7.703], [0.844, 9.173, 11.732], [3.892, 2.138, 5.68], [4.679, 3.568, 7.692], [0.535, 7.675, 8.038], [0.061, 2.708, 6.228], [7.881, 3.52, 11.592], [7.195, 4.681, 5.73], [7.486, 8.92, 6.318], [1.434, 8.998, 8.281], [0.747, 5.16, 5.218], [7.913, 6.153, 15.986], [3.81, 9.864, 5.857], [0.03, 7.018, 9.422], [8.457, 1.066, 10.721], [7.35, 10.666, 13.894], [2.839, 2.094, 12.052], [7.202, 4.192, 7.268], [10.064, 4.243, 5.879], [7.373, 6.21, 11.688], [3.592, 5.782, 10.995], [5.148, 2.332, 8.62], [7.341, 6.294, 5.669], [0.371, 0.977, 8.484], [3.153, 3.453, 12.918], [2.198, 0.36, 10.16], [2.702, 7.331, 5.345], [9.688, 4.899, 7.331], [8.979, 2.593, 8.304], [5.714, 4.137, 5.252], [2.495, 8.938, 11.7], [1.968, 5.785, 10.752], [8.162, 4.954, 9.503], [9.943, 1.676, 7.353], [3.945, 7.064, 11.937], [5.21, 1.019, 7.634], [4.425, 10.523, 11.379], [9.37, 1.84, 22.883], [9.634, 2.81, 18.973], [5.501, 2.862, 18.976], [0.621, 4.234, 20.867], [2.374, 5.651, 21.348], [0.621, 2.988, 22.455], [7.627, 8.233, 22.458], [0.736, 4.203, 18.637], [5.873, 5.652, 21.348], [7.512, 3.111, 18.999], [5.071, 4.306, 16.747], [9.742, 1.545, 17.389], [2.501, 8.41, 18.306], [1.843, 7.012, 16.982], [7.72, 8.029, 18.286], [7.632, 9.482, 20.876], [7.718, 4.357, 17.589], [0.623, 6.761, 21.068], [9.374, 10.897, 21.361], [0.625, 9.483, 20.875], [0.926, 9.501, 18.764], [9.533, 5.491, 19.288], [9.377, 9.529, 22.838], [2.372, 9.531, 22.831], [7.622, 2.986, 22.453], [2.371, 4.284, 22.823], [6.692, 8.842, 15.821], [9.016, 6.542, 17.71], [9.372, 4.282, 22.828], [4.122, 1.513, 21.064], [9.481, 10.525, 19.159], [1.569, 8.37, 15.402], [5.72, 10.508, 19.184], [2.395, 10.891, 19.285], [7.573, 9.898, 18.737], [0.664, 3.018, 14.782], [4.124, 6.765, 21.06], [1.798, 1.335, 14.775], [5.87, 4.282, 22.819], [5.6, 6.034, 14.938], [2.371, 10.899, 21.357], [3.959, 1.484, 18.545], [2.377, 7.088, 22.876], [-0.012, 7.959, 17.824], [7.625, 1.509, 21.069], [2.284, 5.534, 19.187], [0.66, 10.646, 17.11], [7.745, 1.332, 17.792], [2.372, 1.843, 22.879], [0.379, 5.584, 17.119], [0.62, 1.511, 21.07], [4.12, 4.239, 20.865], [5.872, 10.9, 21.356], [5.702, 5.777, 19.322], [5.874, 7.089, 22.876], [7.727, 8.005, 13.771], [7.628, 4.234, 20.867], [7.625, 6.762, 21.064], [8.105, 2.254, 13.868], [4.224, 4.652, 18.646], [4.121, 2.989, 22.449], [4.126, 8.235, 22.454], [9.373, 7.087, 22.88], [9.374, 5.648, 21.353], [0.503, 3.078, 16.815], [0.624, 8.234, 22.459], [2.59, 5.868, 15.338], [5.875, 9.531, 22.828], [3.938, 1.225, 16.685], [4.124, 9.487, 20.872], [5.87, 1.842, 22.877], [0.615, 10.09, 15.088], [9.667, 3.357, 13.586], [6.754, 4.646, 16.104], [3.873, 6.432, 17.387], [5.671, 10.646, 12.909], [4.206, 5.556, 15.856], [9.249, 9.421, 15.417], [4.595, 7.985, 18.974], [3.966, 3.053, 14.246], [7.127, 3.37, 14.973], [2.737, 3.112, 18.558], [4.466, 0.255, 14.087], [3.658, 1.448, 14.981], [5.607, 8.812, 12.428], [2.138, 7.031, 13.589], [1.756, 4.093, 13.417], [7.157, 7.896, 12.086], [6.823, 7.208, 15.152], [9.571, 1.505, 15.273], [6.421, 1.655, 12.199]]}, "run_times": ["melt and quench of 2 cells with the learned potential PET-MAD, 64 runs (163 atoms): 1,989 to 5,285 s each on 4 vCPUs (AMD EPYC, Intel Xeon).", "r²SCAN relaxation, 127 runs (163 atoms): 100 to 832 s each on 16 vCPUs (AMD EPYC, Intel Xeon).", "HSE06 single point, 4 runs (163 atoms): 403 to 799 s each on 16 vCPUs (AMD EPYC, Intel Xeon)."]}